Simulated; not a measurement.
{"formula": "La3RuSn", "space_group": "P-1", "property": "Bader charges", "method": {"name": "r²SCAN, with Bader's analysis of the density", "program": "our DFT code", "known_error": "In our tests on over 100 crystals, our DFT code's and VASP's mean charges of an element differed by 0.01 e in the median, and by about 0.3 e at most, in perchlorates, where our DFT code's match a calculation with all the electrons."}, "notes": ["Sites are numbered by element in the order of the structure's list, and are given only where an element's atoms differ by 0.05 e or more.", "A Bader charge is not an oxidation state: in a salt it's usually smaller, and in an alloy it also counts how the atoms share the space.", "Our own script averages the atoms' charges, and gives any maximum of the density on a bond between two like atoms of a non-metal or metalloid to those atoms.", "Electrons between the atoms, as in an electride, count as an atom's unless the density has a maximum there.", "The values leave out spin–orbit coupling."], "caution": "The crystal's structure or ground state is in some doubt; see the notes after the results.", "values": {"mean_charges_e": {"La": 1.0, "Ru": -1.43, "Sn": -1.56}, "charges_of_unlike_sites_e": {"La1": 1.15, "La2": 0.85, "La3": 0.99}, "mean_basin_volumes_Å3": {"La": 27.1, "Ru": 25.6, "Sn": 41.0}}, "structure": {"cell": {"a": 6.156, "b": 7.011, "c": 6.989, "alpha": 85.48, "beta": 79.58, "gamma": 87.88}, "sites": [["La", "2i", 0.1397, 0.2077, 0.3525], ["La", "2i", 0.3215, 0.043, 0.8225], ["La", "2i", 0.3449, 0.524, 0.7694], ["Ru", "2i", 0.3707, 0.8137, 0.5282], ["Sn", "2i", 0.1583, 0.715, 0.2133]], "relaxed_in": "r²SCAN", "starting_structure": "a calculated one from the Alexandria database"}, "ground_state": {"method": "r²SCAN", "program": "our DFT code", "energy_above_hull_meV_per_atom": 56, "magnetic_order": "none"}, "notes_on_the_results": {"notes": ["The remaining notes are on the crystal's structure and ground state.", "The crystal lies 56 meV per atom above another structure of this formula, one built by analogy with a form of La₃RhSn, in space group Pnma."]}, "run_times": {"this_property": ["Our DFT code, r²SCAN single point with Bader charges (10 atoms, 320 k-points): 32 s on 16 vCPUs (Intel Xeon)."]}}